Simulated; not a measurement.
{"formula": "CuHg2InS4", "space_group": "Pmn2_1", "property": "dielectric response", "method": {"name": "r²SCAN perturbation theory, at 0 K", "program": "dft", "known_error": "In our tests against measurements, in r²SCAN, electronic permittivities were typically 5% off (81 crystals)."}, "notes": ["HSE06, or a U, can also open a gap in a crystal that is really a metal, and an insulator's response then doesn't apply to it.", "The remaining notes are on the crystal's structure and ground state.", "The ground state's two gaps alone don't show whether spin–orbit coupling has inverted the bands.", "r²SCAN puts Cu's and Ag's filled d levels too high, so such a compound's gap is typically 0.6 to 1.1 eV too narrow, and can close."], "values": {"static_permittivity": null, "electronic_permittivity": null, "ionic_permittivity": null, "refractive_index": null, "principal_refractive_indices": null, "birefringence": null, "reflectance_below_the_gap": null, "electronic_polarisability_Å3_per_formula_unit": null, "static_permittivity_tensor": null, "electronic_permittivity_tensor": null, "born_charges_e": null, "infrared_active_frequencies_cm-1": null, "permittivity_that_each_adds": null, "other_optical_frequencies_cm-1": null, "highest_polar_longitudinal_frequency_cm-1": null}, "structure": {"cell": {"a": 8.022, "b": 7.059, "c": 6.648}, "sites": [["Cu", "2a", 0, 0.1621, 0], ["Hg", "4b", 0.2488, 0.3318, 0.4942], ["In", "2a", 0, 0.8377, 0.4979], ["S", "2a", 0, 0.1577, 0.6538], ["S", "2a", 0, 0.8601, 0.1239], ["S", "4b", 0.2359, 0.3202, 0.1069]], "relaxed_in": "r²SCAN", "starting_structure": "a calculated one from the Alexandria database"}, "ground_state": {"method": "r²SCAN", "program": "dft", "energy_above_hull_meV_per_atom": 15, "magnetic_order": "none"}, "notes_on_the_results": {"notes": ["No permittivity is given. In r²SCAN the crystal has no gap, so it screens a steady field completely.", "The crystal has no gap in r²SCAN, and a separate run found one of 0.72 eV in HSE06. Band gap in HSE06, with spin–orbit coupling: 0.72 eV, against 0.72 eV without it."]}}